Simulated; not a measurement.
{"formula": "TlAlSiO4", "space_group": "Pnma", "property": "point defect", "of": {"defect": "interstitial O"}, "method": {"name": "HSE06 supercell at one k-point, with the atoms held where r²SCAN left them after a search in PBEsol, and corrected for its size", "program": "VASP 6.6.1, with our DFT code for the band gap and the permittivities, and pydefect 0.10.1 for the correction"}, "notes": ["Charges from +2 to −2 were calculated, in a supercell of 56 atoms whose images lie 9.8 Å apart. There, at one mean-value k-point, away from Γ, VASP relaxed 18 defect structures with PBEsol, and then, with r²SCAN, the best at each charge that the defect held. A relaxation stops, often at its first step in the second functional, once it is predicted to gain under 4 meV more in the first or 8 meV in the second, and that gain is counted. One that runs out of steps may have up to 50 meV left. The size correction (after Kumagai and Oba) uses a static permittivity of 10 to 23 by axis.", "Only its likeliest places were calculated, so a lower one may have been missed. Only the nearest neighbours are listed, so longer bonds may be left out.", "The remaining notes are on the crystal's structure and ground state.", "The gap in r²SCAN is typically 20 to 30% too narrow, by our tests.", "With spin–orbit coupling a gap in r²SCAN is usually too narrow, so it needn't be nearer the real one than the gap without."], "caution": "Some of these results are doubtful; see the notes after them.", "values": {"host_band_gap_eV": 4.82, "stable_charges": [2, 0, -2], "further_charges_may_be_stable": true, "transition_levels": [{"charges": "+2/0", "above_valence_band_eV": 1.01, "below_conduction_band_eV": 3.81}, {"charges": "0/-2", "above_valence_band_eV": 2.65, "below_conduction_band_eV": 2.17}]}, "structure": {"cell": {"a": 8.198, "b": 5.408, "c": 9.51}, "sites": [["Tl", "4c", 0.009, 0.25, 0.1834], ["Al", "4c", 0.3079, 0.25, 0.9124], ["Si", "4c", 0.2087, 0.25, 0.5731], ["O", "4c", 0.0148, 0.25, 0.562], ["O", "4c", 0.269, 0.25, 0.734], ["O", "8d", 0.2146, 0.5075, 0.9932]], "relaxed_in": "r²SCAN", "starting_structure": "a measured one from the Crystallography Open Database"}, "ground_state": {"method": "r²SCAN", "program": "our DFT code", "energy_above_hull_meV_per_atom": 0, "magnetic_order": "none"}, "notes_on_the_results": {"notes": ["VASP then ran HSE06 on five of the defect's structures and on the perfect cell, with the atoms held. Those are the states that were stable in r²SCAN or might become so, and the hybrid hasn't tested any other charge. The valence-band top is the perfect cell's highest level, moved by r²SCAN's step from its k-point to the true top, and the gap of 4.8 eV is HSE06's by our DFT code. These values leave out spin–orbit coupling, which narrows the ground state's gap by 0.22 eV.", "As the Fermi level rises through the gap, the defect's charge goes from +2 to 0, then −2. (+2/0) lies 1.01 eV above the valence-band top and 3.81 eV below the conduction-band bottom. It takes more than one electron at once, but there the charge +1 lies 0.09 eV higher, so near that a negative U isn't shown. (0/−2) lies 2.65 eV above the valence-band top and 2.17 eV below the conduction-band bottom. It takes more than one electron at once, but there the charge −1 lies 0.06 eV higher, so near that a negative U isn't shown.", "Counting from the valence-band top, the study from r²SCAN's energies, in the same gap, has (+2/+1) at 1.03 eV; (+1/0) at 1.05 eV; (0/−1) at 2.44 eV; (−1/−2) at 2.64 eV.", "At a charge of −2, it has 1 Si at 1.79 Å, 1 Al at 1.88 Å and 1 Tl at 2.52 Å, and one O atom has moved 1.0 Å away from it. At a charge of 0, it has 1 O at 1.49 Å and 1 Al at 1.80 Å, and 2 O atoms have moved 0.7 to 0.8 Å off their sites. At a charge of +2, it has 1 O at 1.47 Å, and one Tl atom has moved 0.8 Å off its site.", "At a charge of +1, HSE06 leaves a force of 1.2 eV/Å, net of any in the perfect cell, on an atom of a localised state that misses being stable by 0.09 eV, so that state might gain up to some tenths of an eV by relaxing.", "At a charge of 0 and −2 at least one starting structure didn't settle, or rearranged the whole cell, and is left out.", "In the study in r²SCAN, the last hole at a charge of +2 is bound hardly more deeply, if at all, than one that traps itself in the perfect crystal, which gains at least 1.06 eV with its self-interaction avoided. So it may belong or pass to the host, and that charge may not be stable. In such a compound of Tl, HSE06's gap may be too wide as well as too narrow, and the levels' depths err with it.", "The remaining notes are on the crystal's structure and ground state.", "The crystal's relaxation began in space group P2_1/c with 28 atoms in the primitive cell, and ended within 0.03 Å of the higher symmetry of space group Pnma.", "Learned potentials relaxed some other structures of this formula and put them higher, and DFT didn't calculate them, so one may still be lower."], "on_the_method": {"known_error": "This sort of defect wasn't checked systematically, but donors' levels deeper than 0.1 eV were 0.3 eV from measured ones on average, and anion vacancies' 0.5 eV."}}, "run_times": {"this_property": ["Our DFT code, r²SCAN single point (28 atoms, 24 k-points): 19 s on 4 vCPUs (Intel Xeon).", "Our DFT code, r²SCAN single point (28 atoms, 90 k-points): 19 s on 16 vCPUs (Intel Xeon).", "Our DFT code, HSE06 single point (28 atoms, 18 k-points): 2.0 min on 16 vCPUs (Intel Xeon).", "Our DFT code, r²SCAN single point with band energies (28 atoms, 54 k-points, bands at 4 k-points): 13 s on 16 vCPUs (Intel Xeon).", "Our DFT code, r²SCAN DFPT Γ-point phonons, permittivity and Born charges with their ground state (28 atoms, 24 k-points, further k-points of its own for the field's response): 62 s on 16 vCPUs (AMD EPYC).", "pydefect, finite-size charge corrections, 22 runs: 2 to 5 s each on 4 vCPUs, summing to 57 s.", "Its runs, timed or not, include those on the perfect crystal, and the semilocal search for the defect's structures."]}}